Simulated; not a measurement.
{"formula": "Cu2HgGeS4", "space_group": "I-42m", "property": "vacancy", "of": {"defect": "Cu vacancy", "charge": 0}, "method": {"name": "r²SCAN supercell, relaxed in a fixed cell", "program": "dft", "known_error": "In 25 pure metals the vacancy's energy was 0.3 eV from the measured one on average and up to 1.1 eV off, and five vacancies other than O's in compounds with a gap were 0.2 to 1.1 eV too low; no alloy or metallic compound was checked, and of magnetic compounds only two oxides, whose O vacancies were 0.3 and 0.9 eV too high."}, "notes": ["It is in a supercell of 64 atoms that repeats every 11.0 Å.", "In the compound the chemical potential of Cu is at most its element's, and wherever it is lower, the vacancy costs less by as much.", "This functional tends to spread holes that may really be localised, with a distortion and a deep level, and no starting structure was made to localise a single one.", "Only the neutral defect was calculated, though in a crystal with a gap a charged one may cost less.", "The values leave out spin–orbit coupling.", "The remaining notes are on the crystal's structure and ground state.", "r²SCAN puts Cu's and Ag's filled d levels too high, so such a compound's gap is typically 0.6 to 1.1 eV too narrow, and can close."], "caution": "Some of these results are doubtful; see the notes after them.", "values": {"formation_energy_with_its_atom_put_in_its_element_eV": 0.56, "the_same_with_no_atom_moved_eV": 0.74, "element_as": "fcc Cu (space group Fm-3m)", "change_of_net_moment_muB": null}, "structure": {"cell": {"a": 5.507, "c": 10.492}, "sites": [["Cu", "4d", 0, 0.5, 0.25], ["Hg", "2a", 0, 0, 0], ["Ge", "2b", 0, 0, 0.5], ["S", "8i", 0.2251, 0.2251, 0.365]], "relaxed_in": "r²SCAN", "starting_structure": "a measured one from the Crystallography Open Database"}, "ground_state": {"method": "r²SCAN", "program": "dft", "energy_above_hull_meV_per_atom": 0, "magnetic_order": "none"}, "notes_on_the_results": {"notes": ["Relaxing moves the nearest atoms: 4 S by 0.04 Å inwards.", "It has no moment in this cell, where both spins share an odd number of electrons equally, though a lone vacancy would have at least one unpaired. The crystal's gap in r²SCAN is 0.31 eV, and the vacancy leaves 1.0 holes in the valence band or near it. Electrons or holes crowd the band of so small a cell, and an estimate of that, 0.10 eV, has been taken off the energy. Even so, the vacancy's energy can lie 0.5 eV from a lone one's.", "A learned potential (PET-OMat) gave DFT its first guess, and found no other low minimum by pushing the atoms around this vacancy. A further starting structure for DFT had a new bond between two of the vacancy's anions. That gave no clearly lower form."]}, "run_times": {"this_property": ["The learned potential PET-OMat, relaxations of a supercell with a vacancy (63 atoms, 1 defect position): 30 s on 16 vCPUs (Intel Xeon).", "r²SCAN relaxation in a fixed cell, 3 runs (2×2×2 k-mesh): from 23 s (63 atoms, 5 steps) to 74 s (63 atoms, 8 steps) on 16 vCPUs (AMD EPYC), summing to 2.0 min.", "r²SCAN single point, 5 runs (63 atoms): from 27 s to 75 s (both of those: 2×2×2 k-mesh, spin-polarised) on 16 vCPUs, summing to 4.2 min.", "r²SCAN single point, 2 runs: 5 s (8 atoms, 4×4×4 k-mesh) and 53 s (63 atoms, 2×2×2 k-mesh) on 4 vCPUs (AMD EPYC).", "Together these used 1.9 vCPU-hours.", "Its runs, timed or not, include those on the perfect crystal, but not any shared ones behind its element's energy."]}}